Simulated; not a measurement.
{"formula": "Sr2GeF8", "space_group": "C2/m", "property": "elastic stiffness", "method": {"name": "r²SCAN, from the stresses under strains of about 1% with the atoms relaxed, at 0 K", "program": "dft", "known_error": "In our tests of r²SCAN on semiconductors and insulators without moments, the bulk modulus was typically 6% from the measured one (167 crystals), and the shear modulus 4%, mostly too high (57)."}, "notes": ["The constants are the independent ones, in Voigt's notation, with x along a and y in the plane of a and b.", "The remaining notes are on the crystal's structure and ground state.", "The gap of a halide in r²SCAN is typically 25 to 35% too narrow, by our tests."], "caution": "Some of these results are doubtful; see the notes after them.", "values": {"bulk_modulus_GPa": null, "shear_modulus_GPa": null, "young_modulus_GPa": null, "poisson_ratio": null, "elastically_stable": false, "elastic_constants_GPa": {"C11": 133, "C12": 14.9, "C13": 58.7, "C22": 115, "C23": 25.2, "C33": 129, "C44": 14.9, "C55": 46.7, "C66": 5.6, "C15": -8.8, "C25": 12.0, "C35": -0.7, "C46": 10.1}, "density_g_per_cm3": 4.09}, "structure": {"cell": {"a": 9.854, "b": 7.479, "c": 4.677, "beta": 109.62}, "sites": [["Sr", "4i", 0.336, 0, 0.644], ["Ge", "2a", 0, 0, 0], ["F", "4i", 0.111, 0, 0.7727], ["F", "4i", 0.4069, 0, 0.1931], ["F", "8j", 0.1172, 0.1695, 0.242]], "relaxed_in": "r²SCAN", "starting_structure": "a calculated one from the Alexandria database"}, "ground_state": {"method": "r²SCAN", "program": "dft", "energy_above_hull_meV_per_atom": 22, "magnetic_order": "none"}, "notes_on_the_results": {"notes": ["The crystal is mechanically unstable, and has no moduli: a strain in the proportions ε₄ = −0.6, ε₆ = 1 lowers its energy. That strain's stiffness is so near zero that a small error could reverse this."]}, "run_times": {"this_property": ["r²SCAN relaxation in a fixed cell for the elastic constants, 9 runs (11 atoms, 126 k-points): from 6 s (2 steps) to 15 s (4 steps) on 16 vCPUs (AMD EPYC), summing to 99 s."]}}